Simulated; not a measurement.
{"formula": "C12H11NO3S2", "space_group": "P2_1", "property": "Bader charges", "method": {"name": "r²SCAN+rVV10, with Bader's analysis of the density", "program": "our DFT code", "known_error": "In our tests on over 100 crystals, our DFT code's and VASP's mean charges of an element differed by 0.01 e in the median, and by about 0.3 e at most, in perchlorates, where our DFT code's match a calculation with all the electrons."}, "notes": ["Sites are numbered by element in the order of the structure's list, and are given only where an element's atoms differ by 0.05 e or more.", "A Bader charge is not an oxidation state: in a salt it's usually smaller, and in an alloy it also counts how the atoms share the space.", "Our own script averages the atoms' charges, and gives any maximum of the density on a bond between two like atoms of a non-metal or metalloid to those atoms.", "The remaining notes are on the crystal's structure and ground state.", "In a crystal of molecules, the gap in r²SCAN+rVV10 was typically 35 to 45% narrower than by G₀W₀ in our tests."], "structure": {"cell": {"a": 7.045, "b": 12.102, "c": 7.546, "beta": 99.63}, "sites": [["C", "2a", 0.0043, 0, 0.2319], ["C", "2a", 0.0601, 0.247, 0.2337], ["C", "2a", 0.0835, 0.0229, 0.7329], ["C", "2a", 0.1005, 0.584, 0.8628], ["C", "2a", 0.0914, 0.4034, 0.7371], ["C", "2a", 0.1267, 0.5093, 0.3203], ["C", "2a", 0.2565, 0.5775, 0.416], ["C", "2a", 0.2947, 0.5744, 0.9291], ["C", "2a", 0.2881, 0.3904, 0.801], ["C", "2a", 0.3875, 0.4769, 0.8973], ["C", "2a", 0.3889, 0.2848, 0.7716], ["C", "2a", 0.4098, 0.4013, 0.3309], ["H", "2a", 0.0123, 0.337, 0.6614], ["H", "2a", 0.1237, 0.0293, 0.8789], ["H", "2a", 0.1282, 0.0974, 0.6708], ["H", "2a", 0.1567, 0.0105, 0.2816], ["H", "2a", 0.1603, 0.9517, 0.6896], ["H", "2a", 0.2291, 0.6561, 0.4742], ["H", "2a", 0.3705, 0.6422, 1.0029], ["H", "2a", 0.3566, 0.2221, 0.8669], ["H", "2a", 0.3422, 0.253, 0.6361], ["H", "2a", 0.4551, 0.796, 0.2073], ["H", "2a", 0.46, 0.9677, 0.0512], ["O", "2a", -0.0098, 0.1824, 0.0962], ["O", "2a", 0.0701, 0.2318, 0.3912], ["O", "2a", 0.1179, 0.3411, 0.1544], ["N", "2a", 0.2164, 0.4134, 0.277], ["S", "2a", 0.4588, 0.7934, 0.7102], ["S", "2a", 0.4849, 0.5209, 0.4491]], "relaxed_in": "r²SCAN+rVV10", "starting_structure": "a measured one from the Crystallography Open Database"}, "values": {"mean_charges_e": {"C": 0.23, "H": 0.06, "O": -1.05, "N": -0.74, "S": 0.19}, "charges_of_unlike_sites_e": {"C1": 0.0, "C2": 2.3, "C3": 0.0, "C4": 0.35, "C5": -0.02, "C6": 0.39, "C7": -0.18, "C8": 0.0, "C9": 0.01, "C10": -0.02, "C11": -0.02, "C12": -0.01, "H1": 0.07, "H2": 0.05, "H3": 0.07, "H4": 0.07, "H5": 0.07, "H6": 0.16, "H7": 0.08, "H8": 0.02, "H9": 0.05, "H10": 0.01, "H11": 0.05, "O1": -1.18, "O2": -1.24, "O3": -0.73, "S1": 0.06, "S2": 0.32}, "mean_basin_volumes_Å3": {"C": 9.7, "H": 6.8, "O": 15.0, "N": 9.1, "S": 29.4}}, "ground_state": {"method": "r²SCAN+rVV10", "program": "our DFT code", "energy_above_hull_meV_per_atom": 282, "magnetic_order": "none"}, "notes_on_the_results": {"notes": ["The basins leave out 4% of the cell, where the density is under 0.001 electrons per bohr³.", "The remaining notes are on the crystal's structure and ground state.", "Its volume ends 7% smaller than in the measured structure from which it began. The calculation leaves out thermal and zero-point expansion."]}, "run_times": {"this_property": ["Our DFT code, r²SCAN+rVV10 single point with Bader charges (58 atoms, 60 k-points): 66 s on 16 vCPUs (Intel Xeon)."]}}